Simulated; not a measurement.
{"formula": "Hf4Fe3Ni", "space_group": "Pmmm", "property": "magnetocrystalline anisotropy and orbital moments", "method": {"name": "r²SCAN with spin–orbit coupling, in the projected form, by second variation, summed by tetrahedra", "program": "dft", "known_error": "On 20 ferromagnetic metals in our tests, given their measured structures and orders, it had the measured easy direction for 16 and the anisotropy constant within a factor of two for 10, but another order can reverse its sign. r²SCAN has no unique form for spins that can tilt. On 60 random magnets with small cells, in the DFT code but with smearing, older PAW data and coarser k-meshes, the spin–orbit part in its multicollinear form, which we trust less, differed from the projected form's by a median of 21%, and had the other sign for 6. In the projected form, second variation came within 10% of self-consistent runs for 56 of the 58 of those that had both."}, "notes": ["With so heavy an element, second variation can be a third off a self-consistent result.", "The anisotropy is for 0 K, and includes the dipolar energy. We haven't tested the orbital moments against measurements.", "An element's sites are numbered as they come in the structure.", "The remaining notes are on the crystal's structure and ground state.", "r²SCAN puts the magnetic metals Cr, Fe and Co too low in energy beside many of their compounds, so one that has been made can seem unstable, most of all where that element is among its competing phases.", "r²SCAN can give a metal moments that are too large, or that the real one lacks, and can choose the wrong order."], "values": {"anisotropy_constant_MJ_per_m3": 0.95, "anisotropy_energy_meV_per_magnetic_atom": 0.25, "easy_axis": "c", "hard_axis": "a", "direction_is_clear_of_the_k_point_error": true, "spin_magnetisation_T": 0.18, "orbital_moments_μB": {"spins along c": {"Hf1": -0.032, "Hf2": -0.019, "Hf3": -0.029, "Fe1": 0.018, "Fe2": 0.02, "Ni": 0.044}, "spins along b": {"Hf1": -0.032, "Hf2": -0.021, "Hf3": -0.024, "Fe1": 0.019, "Fe2": 0.017, "Ni": 0.04}}}, "structure": {"cell": {"a": 3.162, "b": 4.456, "c": 8.884}, "sites": [["Hf", "1a", 0, 0, 0], ["Hf", "1c", 0, 0, 0.5], ["Hf", "2r", 0, 0.5, 0.2451], ["Fe", "1f", 0.5, 0.5, 0], ["Fe", "2s", 0.5, 0, 0.2521], ["Ni", "1h", 0.5, 0.5, 0.5]], "relaxed_in": "r²SCAN", "starting_structure": "a calculated one from the Alexandria database"}, "ground_state": {"method": "r²SCAN", "program": "dft", "energy_above_hull_meV_per_atom": 71, "magnetic_order": "ferromagnetic"}, "notes_on_the_results": {"notes": ["Spin–orbit coupling is added to the collinear state by second variation. In r²SCAN the spin moments within atomic spheres are Hf1 −0.31, Hf2 −0.16, Hf3 −0.24, Fe1 1.14, Fe2 1.20, Ni 0.49 μB. The magnetic atoms are taken to be those of Fe1 and Fe2.", "The easiest direction is c. Spins along b cost 0.247 meV per magnetic atom more, and along a, the hardest, 0.412. The barrier between the first two is K = 0.95 MJ/m³, to within about 0.10 from the k-points and how they are summed.", "In meV per magnetic atom, the energy along b less that along c is made of +0.231 from spin–orbit coupling in second variation with smearing, +0.016 from removing the smearing and +0.000 from the dipolar fields between the atoms (without a sample's shape). Half the change in each element's spin–orbit energy is Hf +0.173, Fe +0.015, Ni +0.025. That splits what two elements cause together equally between them, and would add up to the first part if second order were exact.", "Orbital moments are means over a site's atoms, projected on orthogonalised (Löwdin) atomic orbitals, in second variation, and positive where parallel to the atom's spin.", "The anisotropy field 2|K|/M would be 13.3 T and the hardness 6.11, but no field, magnetic hardness or energy product is given as a value where μ₀M is under 0.2 T.", "The dipolar part is summed over the spin density of the run without spin–orbit coupling. It leaves out each atom's field on itself, taking an atom to be all the points that lie nearest to it.", "In its projected form, r²SCAN sees the spin density only along the direction that is being tested, so a tilt of the spins away from that direction has no exchange field.", "The finest k-mesh has 13,230 points. The directions' energies are summed on it by tetrahedra, which have no smearing but converge more slowly with the k-mesh. The density, the spin and orbital moments and the elements' shares have a Gaussian smearing of 0.1 eV. The PAW data and the cutoff, of 561 eV, are the defaults of the DFT code."]}, "run_times": {"this_property": ["r²SCAN single point (8 atoms, 490 k-points, spin-polarised): 50 s on 8 vCPUs (Intel Xeon).", "NumPy and SciPy, dipolar sum over the spin density: 4 s on 8 vCPUs (Intel Xeon).", "r²SCAN single point with force-theorem magnetic anisotropy, continued from the converged state, 2 runs (8 atoms, 490 k-points, spin-polarised): 9.7 min (3,920-point k-mesh for the non-self-consistent bands) and 19 min (13,230-point k-mesh for the non-self-consistent bands) on 8 vCPUs (Intel Xeon).", "Together these used 3.9 vCPU-hours."]}}